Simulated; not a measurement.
{"step": "CH3N(CH3)CHC(CH2)O* + O* → CH3N(CH2)CHC(CH2)O* + OH*", "face": "Cu(111)", "about": "Part of a network of reactions for the thermal atomic layer deposition of Cu on itself. The slab was cut from the crystal at rev-vdW-DF2's lattice (a = 3.608 Å), and is 6.2 Å thick, with its lowest 50% of atoms held. In rev-vdW-DF2's tests of this slab with Cl, CO and an adatom, a finer k-mesh than the energies' moved an energy of adsorption by up to 0.02 eV (1.4%), a wider cell (where the site was the same) by 0.03 eV (2.2%), and more held layers by 0.04 eV (3.0%), where the percentages are of those energies' mean size.", "method": "Plane-wave PAW DFT in our DFT code. rev-vdW-DF2 made the structures and vibrations, from starts that learned potentials proposed, and r²SCAN+rVV10, optB88-vdW and RPBE are single points on those structures. optB88-vdW is close kin to rev-vdW-DF2, so their agreement shows little, and RPBE has no dispersion, so it binds large fragments too weakly. A star marks what is adsorbed. Each fragment is alone in its cell on a clean face, where a film that grows is crowded and rough. Energies are electronic, with no zero-point energy unless they say so. The slab is Cu64, with its lowest 32 atoms held, in a cell of 0.90 nm² by 25 Å, with a dipole correction. Its k-mesh is 2×2 shifted for structures and 4×4 shifted for energies, which are extrapolated from a Gaussian smearing of 0.2 eV. Each energy had a search for lower electronic states. rev-vdW-DF2's also tested for a magnet, and the other methods have spin only where it found one. Wavenumbers are with the slab held still, so by the reduced mass the stretch of a bond to one of its atoms is too low, by up to about half where that atom is much the lighter. Reactants and products are each at their lowest found, and apart, from runs that aren't among those timed here. Atoms count as bonded within 1.22 times the sum of their covalent radii plus 0.1 Å, and hollows of different stacking aren't told apart.", "search": "The learned potential PET-MAD began 18 scans and 40 guesses with the bonds half made, and refined the lowest, which it also tried at 24 other places. Another learned potential climbed from 32 copies of the lowest tops. DFT tried 4 of the lowest paths, and a lower one may exist. Moves between sites and conformers are taken to be faster than the step. One calculator jumped between all these structures, which is the likely cause of any warning on its trajectory's energy.", "known_errors": ["Against 15 barriers of small molecules on Ru, Rh, Ir and NiAl, derived from measurements (three are those of functionals that match molecular beams, one of them RPBE), the mean absolute error was 0.41 eV (46% of the mean size) in rev-vdW-DF2, 0.50 (55%) in r²SCAN+rVV10, 0.35 (39%) in optB88-vdW and 0.16 (18%) in RPBE. On average rev-vdW-DF2 put the 7 from the gas 0.56 eV (77%) too low, the 5 splittings on the surface 0.29 eV (31%) too low and the 3 recombinations 0.28 eV (22%) too high. In rev-vdW-DF2, 29 differences between them of over 0.2 eV (0.87 on average) were 58% off, and 86% had the right sign. So rev-vdW-DF2 missed our pass mark (0.2 eV and 25%, with differences under 50% off and 85% right in sign). RPBE met it. Trends between faces are barely tested. No measured case had a halogen, a precursor or a large ligand, or was on Mo or a silicide.", "A random 162 steps were searched again on PET-MAD alone, about three times as hard and from another seed. In rev-vdW-DF2 its top was over 0.1 eV lower (about 14% of a typical barrier) in 24, and that much higher in 11. Only 10 of the lower ones were converged saddles that lead to the products, and those were at most 0.5 eV lower.", "As a test of the program alone, VASP made r²SCAN+rVV10 single points on the same structures for 1099 steps of smaller fragments without spin. Its barriers differed from our DFT code's by a mean 0.004 eV (0.6% of their mean size), and by at most 0.03."], "outcome": "The top is a saddle that was converged on DFT's forces, with a negative curvature along its mode. DFT relaxations from its two sides gave the structures before and after it. Those could stop at 0.05 eV/Å, so either may be a shelf and no true minimum.", "top_above_the_reactants_eV": {"rev-vdW-DF2": 0.53, "r²SCAN+rVV10": 0.64, "optB88-vdW": 0.53, "RPBE": 0.46, "range": "0.18 eV, 33% of their mean size (0.11 eV without RPBE)"}, "reaction_energy_eV": {"rev-vdW-DF2": -0.1, "r²SCAN+rVV10": -0.19, "optB88-vdW": -0.07, "RPBE": 0.11, "range": "0.30 eV, 255% of their mean size (0.12 eV without RPBE)", "signs": "differ, but only by RPBE's"}, "rates": {"about": "By transition-state theory, at kT/h over the highest in free energy of the top and the two sides, with no tunnelling, diffusion or count of equivalent paths. Where two fragments meet, a constant is per site, and is to be multiplied by both coverages. The adsorbate's atoms vibrate harmonically on a rigid slab, with imaginary modes and those under 50 cm⁻¹ raised to that, which understates the entropy of what is loosely bound.", "°C": [200, 300, 400], "forward": {"rev-vdW-DF2_zero_point_change_to_the_top_eV": -0.12, "rev-vdW-DF2_prefactor_over_the_top_at_300_°C_per_s": "1.3e+13", "log10_rate_constant_per_s": {"rev-vdW-DF2": [8.8, 9.6, 10.2], "r²SCAN+rVV10": [7.5, 8.5, 9.3], "optB88-vdW": [8.7, 9.5, 10.1], "RPBE": [9.5, 10.2, 10.7], "range": [2.0, 1.7, 1.4], "range_without_RPBE": [1.3, 1.1, 0.9]}}, "backward": {"rev-vdW-DF2_zero_point_change_to_the_top_eV": -0.1, "rev-vdW-DF2_prefactor_over_the_top_at_300_°C_per_s": "1.9e+13", "log10_rate_constant_per_s": {"rev-vdW-DF2": [7.6, 8.6, 9.3], "r²SCAN+rVV10": [5.4, 6.8, 7.8], "optB88-vdW": [7.9, 8.8, 9.5], "RPBE": [10.6, 11.1, 11.4], "range": [5.2, 4.3, 3.6], "range_without_RPBE": [2.5, 2.0, 1.7]}}}, "in_rev-vdW-DF2": {"apart": {"CH3N(CH3)CHC(CH2)O*": "C to 1 Cu (×2); O to 1 Cu", "O*": "O to 3 Cu", "CH3N(CH2)CHC(CH2)O*": "C to 1 Cu (×3); O to 1 Cu", "OH*": "O to 3 Cu"}, "along_the_path": {"before": {"eV_against_the_top_on_the_structures_mesh": -0.52, "parting_C13–H15_Å": 1.1, "forming_H15–O17_Å": 2.18, "bonded": "C to 1 Cu; O to 1 Cu; O to 3 Cu"}, "top": {"eV_against_the_top_on_the_structures_mesh": 0.0, "parting_C13–H15_Å": 1.45, "forming_H15–O17_Å": 1.15, "bonded": "C to 1 Cu; O to 1 Cu; O to 3 Cu"}, "after": {"eV_against_the_top_on_the_structures_mesh": -0.12, "parting_C13–H15_Å": 2.07, "forming_H15–O17_Å": 0.98, "bonded": "C to 1 Cu (×2); O to 1 Cu; O to 3 Cu"}}, "at_the_top": {"bonds_to_the_slab_Å": {"C1–Cu(s)": [2.09], "O5–Cu(s)": [2.06], "O17–Cu(s)": [1.97, 1.98, 1.98]}, "own_bonds_Å": {"C1–C4": 1.44, "C4–O5": 1.29, "C4–C6": 1.46, "C6–N8": 1.35, "N8–C9": 1.47, "N8–C13": 1.39, "H15–O17": 1.15}, "bader_charge_e": -1.03, "bader_charges_e": {"C1": -0.19, "C4": 0.75, "O5": -1.13, "C6": 0.4, "N8": -1.14, "C9": 0.31, "C13": 0.23, "O17": -1.06}, "work_function_eV": {"clean": 5.02, "with_it": 3.79}, "d_band_centre_of_the_bonded_atoms_when_clean_eV": -2.44, "largest_move_of_a_slab_atom_Å": 0.14, "wavenumbers_cm-1": "968i 52 58 67 80 93 153 176 250 264 294 306 327 374 393 478 486 552 573 623 641 705 743 832 893 934 988 1010 1070 1101 1113 1167 1186 1241 1278 1358 1388 1398 1416 1419 1426 1471 1502 2936 3004 3014 3020 3067 3083 3105 3131", "structure_Å": "C1 0.00 0.00 2.18; H2 1.05 0.28 2.36; H3 -0.73 0.70 2.61; C4 -0.27 -1.40 2.33; O5 0.65 -2.30 2.15; C6 -1.63 -1.77 2.69; H7 -2.38 -0.98 2.68; N8 -2.02 -2.90 3.30; C9 -3.45 -3.03 3.61; H10 -3.96 -2.08 3.47; H11 -3.56 -3.37 4.65; H12 -3.89 -3.78 2.93; C13 -1.26 -4.04 3.51; H14 -1.66 -4.66 4.32; H15 -1.45 -4.84 2.31; H16 -0.18 -3.88 3.47; O17 -1.59 -5.25 1.25; Cu(s) -0.35 -0.04 0.12; Cu(s) 1.00 -2.35 0.12; Cu(s) -1.61 -6.83 0.07; Cu(s) -2.97 -4.48 0.06; Cu(s) -0.27 -4.51 -0.01"}}, "run_times": ["a search for a fragment's poses with the learned potential PET-MAD (80 atoms): 581 s on 16 vCPUs (Intel Xeon).", "a search for a step's saddles with the learned potential PET-MAD (81 atoms): 745 s on 16 vCPUs (AMD EPYC).", "rev-vdW-DF2 search for a saddle and its ends in our DFT code, with the learned potential PET-MAD choosing the steps, 2 runs (81 atoms): 463 to 852 s each on 16 vCPUs (AMD EPYC).", "rev-vdW-DF2 relaxation of a slab in our DFT code (64 atoms): 33 s on 16 vCPUs (AMD EPYC).", "rev-vdW-DF2 single point on a slab in our DFT code, with a search for lower electronic states, 3 runs (64 to 81 atoms): 22 to 442 s each on 16 vCPUs (AMD EPYC, Intel Xeon).", "r²SCAN+rVV10 single point on a slab in our DFT code, with a search for lower electronic states, 2 runs (64 to 81 atoms): 210 to 366 s each on 16 vCPUs (AMD EPYC, Intel Xeon).", "optB88-vdW single point on a slab in our DFT code, with a search for lower electronic states, 2 runs (64 to 81 atoms): 73 to 220 s each on 16 vCPUs (Intel Xeon).", "RPBE single point on a slab in our DFT code, with a search for lower electronic states, 2 runs (64 to 81 atoms): 50 to 89 s each on 16 vCPUs (AMD EPYC, Intel Xeon).", "searches for saddles and their ends with a learned potential, and not DFT (81 atoms): 15 s on one shared H100.", "rev-vdW-DF2 force constants of an adsorbate by finite differences in our DFT code, 3 runs (81 atoms): 535 to 730 s each on 16 vCPUs (AMD EPYC, Intel Xeon)."]}